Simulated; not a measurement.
{"formula": "Ca2MgAl", "space_group": "P4/mmm", "property": "optical response and colour of a metal", "method": {"name": "r²SCAN", "program": "dft", "known_error": "In our tests on 21 metals, its reflectance near 633 nm missed the measured one by 4 percentage points in the median, but by 19 to 28 in copper, TiN and AuAl₂, and in an earlier test by 38 in VN."}, "notes": ["The spectrum is that of independent particles, without local fields or spin–orbit coupling. The free electrons' damping isn't calculated, but taken as 0.1 eV. The transitions between bands are smeared by 0.1 eV, and their lifetimes, which would smooth peaks and dips, are left out.", "A reflectance is a flat surface's at normal incidence, and the colour is that of its mirror reflection in daylight. They and ε are means over polarisations. The film is free-standing and has that mean ε, and the sunlight is AM1.5G. The sphere is far smaller than the wavelength, and a value for a range is a mean over photon energy.", "The lowest plasmon is taken as the first energy at which ε₁ rises through zero with an ε₂ under 2, or under 5 if that zero is sharp. The strongest peak of energy loss can lie far higher. Over 8 eV ε₁ often grazes zero, so the plasmon can be many eV wide, and another zero could have counted. Its energy hasn't been tested against measurement."], "values": {"unscreened_plasma_energy_of_free_electrons_eV": 4.27, "least_unscreened_plasma_energy_over_polarisations_eV": 3.43, "polarisation_of_plasmon_and_onset": "along c", "lowest_plasmon_eV": 10.91, "interband_onset_eV": null, "reflectance_percent": {"450 nm": 62, "550 nm": 60, "633 nm": 51, "650 nm": 51}, "permittivity_at_633_nm": {"ε1": -0.56, "ε2": 17}, "interband_ε2": {"0.5 eV": 117, "0.75 eV": 38, "1 eV": 11, "1.25 eV": 6.5, "1.5 eV": 9.0, "2 eV": 17, "3 eV": 7.4, "5 eV": 2.2}, "plasmonic_quality_−ε1/ε2_at_633_nm": 0.03, "colour_CIELAB": {"L*": 81, "a*": -6, "b*": -3, "C*": 7}, "sunlight_absorbed_by_an_opaque_piece_percent": 36, "daylight_through_a_10_nm_film_percent": 25, "width_of_hyperbolic_range_eV": 0.0, "absorption_of_a_small_sphere_in_water_um2_per_um3": {"400 to 700 nm": 21, "700 to 1350 nm": 9.4}, "mean_interband_ε2_from_800_to_2500_nm": 27}, "structure": {"cell": {"a": 5.415, "c": 3.806}, "sites": [["Ca", "2e", 0, 0.5, 0.5], ["Mg", "1a", 0, 0, 0], ["Al", "1c", 0.5, 0.5, 0]], "relaxed_in": "r²SCAN", "starting_structure": "a calculated one from the Alexandria database"}, "ground_state": {"method": "r²SCAN", "program": "dft", "energy_above_hull_meV_per_atom": 49, "magnetic_order": "none"}, "notes_on_the_results": {"notes": ["The free electrons' plasma energy is 4.27 eV (3.4 across c and 5.6 along c). The plasmon is given for light polarised along c, where the crystal conducts best. That polarisation's ε₁ first rises through zero at 1.46 eV, but with an ε₂ of 6.4 that is too damped to count as a plasmon. The lowest zero that is sharp, or has little loss, is the plasmon at 10.91 eV.", "Up to 8 eV, the mean ε₂ of the transitions between bands has local peaks of 122 at 0.4 eV and 19 at 2.1 eV. For light polarised along c, the ε₂ of the transitions between bands is already over 1 at 0.3 eV, the lowest energy that is looked at, so no onset is given. A clear window, in which it stays under 1 just above the plasmon, is looked for only where the plasmon lies under 5 eV.", "Between 0.5 and 5 eV, a small sphere of it in water absorbs with its most prominent peak at 4.60 eV, where its cross-section for each volume is 196 μm² per μm³ and ε is −3.1 + 2.4i for the polarisation that absorbs most. The sphere's plasmon needs ε₁ near −3.5 and a small ε₂.", "From 0.3 eV, the lowest energy that is looked at, to 0.45 eV, ε₁ is negative for one polarisation and positive for another, and that is the widest of several such stretches. But to count as hyperbolic it has to be larger in size than ε₂ in both, and no such range is 0.05 eV wide. Within that stretch it comes nearest at 0.36 eV, where ε is 40 + 138i across c and −244 + 119i along c.", "The remaining notes are on the crystal's structure and ground state.", "The crystal's relaxation began in space group Pmm2 with 4 atoms in the primitive cell, and ended within 0.03 Å of the higher symmetry of space group P4/mmm.", "Another structure of this formula, one built by analogy with a form of Ca₂MgIn, in space group Fm-3m, lies 13 meV per atom below the crystal."]}, "run_times": {"this_property": ["r²SCAN single point with independent-particle optics (4 atoms, 504 k-points, 252-point k-mesh for the optics, 60 bands, k·p interpolation between the k-points): 49 s on 4 vCPUs (Intel Xeon)."]}}